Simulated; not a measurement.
{"material": "amorphous In₅₀Ga₃₀Ge₂₀ oxide", "nominal_atomic_percent": {"Ga": 11.54, "Ge": 7.69, "In": 19.23, "O": 61.54}, "how_its_cells_were_made": "The learned potential PET-MAD-S 1.6 cooled 6 melts of about 100 atoms (starting temperature 3300 to 4000 K) at 73 to 88 K/ps, with its pressure corrected to DFT's, to 45% of their starting temperature, and then to 300 K in a few ps. VASP, in r²SCAN+rVV10 without spin, then relaxed each glass's atoms and volume at 0 K. Springs kept the hot anions from pairing. So fast a quench leaves more disorder than a real glass has, and the composition may really crystallise or unmix.", "cell": "Number 6 of 6. One cell's values scatter about the glass's.", "atoms_in_the_cell": {"Ga": 11, "Ge": 8, "In": 19, "O": 61}, "structure": {"method": "A learned potential's quench, last relaxed in r²SCAN+rVV10 by our DFT code.", "cubic_cell_side_angstrom": 10.781, "positions_angstrom": {"Ga": [[4.41, 1.76, 9.96], [3.16, 5.55, 2.17], [5.83, 7.15, 1.67], [0.45, 4.91, 3.72], [7.97, 1.24, 7.17], [8.33, 3.78, 5.06], [9.9, 2.96, 2.08], [0.23, 1.82, 4.37], [5.63, 5.62, 4.34], [0.08, 2.39, 7.7], [7.46, 2.1, 10.59]], "Ge": [[0.32, 9.3, 1.26], [4.68, 4.66, 7.14], [4.94, 10.47, 7.43], [2.31, 3.34, 5.36], [2.2, 2.32, 1.34], [9.59, 6.86, 5.81], [0.99, 7.77, 3.96], [5.06, 9.22, 10.19]], "In": [[1.46, 5.46, 7.46], [7.91, 1.16, 3.09], [3.51, 6.81, 9.63], [9.53, 10.43, 9.21], [10.52, 7.42, 9.4], [5.04, 0.26, 2.03], [2.96, 10.73, 4.48], [6.66, 8.89, 4.63], [7.92, 9.46, 1.17], [6.37, 5.17, 9.83], [6.11, 3.73, 2.08], [7.12, 8.01, 7.99], [3.72, 7.92, 6.04], [8.93, 4.7, 8.19], [0.32, 9.96, 6.64], [9.08, 6.21, 1.27], [2.15, 10.65, 9.53], [0.69, 4.48, 10.65], [5.57, 2.07, 5.17]], "O": [[5.69, 8.97, 1.1], [3.5, 2.02, 5.14], [7.26, 5.97, 8.16], [8.85, 5.19, 6.04], [2.52, 4.11, 1.14], [2.62, 8.47, 4.36], [8.14, 2.9, 1.54], [3.44, 8.94, 9.51], [4.95, 10.32, 3.99], [4.83, 5.99, 5.94], [10.0, 1.26, 2.95], [0.3, 9.06, 2.99], [7.03, 4.53, 3.92], [7.1, 0.59, 1.05], [4.54, 4.95, 8.87], [4.45, 4.7, 3.2], [3.99, 0.95, 8.36], [7.99, 1.04, 9.14], [2.91, 6.9, 7.56], [9.14, 10.57, 7.03], [5.87, 1.95, 3.09], [0.53, 0.85, 8.49], [0.46, 2.5, 0.85], [10.32, 6.48, 7.48], [7.77, 9.92, 3.31], [10.66, 7.67, 0.72], [3.42, 10.01, 6.56], [5.62, 2.8, 0.08], [5.99, 9.85, 8.78], [8.59, 8.53, 9.43], [1.68, 6.29, 3.04], [5.66, 8.75, 6.5], [4.05, 6.65, 1.03], [7.77, 2.0, 5.11], [7.77, 3.66, 9.62], [0.58, 9.18, 8.62], [7.77, 7.57, 1.85], [0.29, 8.11, 5.64], [0.37, 3.96, 8.56], [1.56, 6.1, 9.67], [3.05, 1.2, 2.38], [8.17, 7.91, 5.96], [1.54, 3.12, 3.63], [1.74, 10.04, 0.68], [5.6, 7.48, 9.72], [1.48, 5.0, 5.35], [9.1, 2.74, 7.19], [10.21, 6.53, 4.09], [2.64, 1.94, 10.42], [4.55, 0.11, 0.04], [9.87, 3.55, 4.03], [3.06, 3.93, 6.95], [10.46, 4.79, 1.87], [6.2, 0.67, 6.63], [5.91, 3.59, 6.57], [6.61, 5.48, 1.08], [9.76, 10.28, 0.6], [9.63, 5.59, 10.13], [0.87, 2.49, 6.05], [0.97, 0.18, 4.95], [5.68, 7.29, 3.58]]}}, "density": {"method": "The volume that VASP's r²SCAN+rVV10 gave after the learned potential's quench.", "known_error": "It was 4% from the measured density (root mean square) in 45 oxide glasses and dense films.", "g_per_cm3": 5.97}, "thermal_conductivity": {"method": "Calculated by the harmonic theory of Allen and Feldman, in r²SCAN+rVV10 without spin, by our plane-wave PAW DFT code. That relaxed the cell's atoms again at its volume, to 0.003 eV/Å, and found its force constants by perturbation theory, at 500 eV and Γ. They were interpolated to 4×4×4 wavevectors, with the long-ranged forces of the Born charges. A mode's diffusivity sums its couplings to the others by the heat flux, and we gave that sum's delta function a Gaussian's standard deviation of 1.1 meV, which is four spacings of the lower half of the modes. The modes have Bose–Einstein statistics, and the structure is frozen at every temperature. Anharmonicity, the long free paths of sound waves, any electrons' heat and a film's interfaces are left out.", "known_error": "It usually reads low, and it failed its check on films. For about 55 bulk oxide glasses at room temperature, it gave a median 0.8 of the measured value, and 0.65 to 1.1 for eight in ten. About a quarter of those were measured as diffusivities, which we multiplied by our own heat capacities. For 19 oxide and nitride films the median was 0.8 too, but that range was 0.5 to 1.6, and it predicted the changes between one laboratory's films no better than assuming none. In–Zn and In–Ga–Zn oxides read 0.45 to 0.75, and no oxide of Hf or Zr could be checked. Other temperatures are nearly unchecked, and the cold values can be much lower still, as Si₃N₄'s was at 100 K.", "at_300_k_w_per_m_k": 0.733, "along_x_y_and_z_at_300_k_w_per_m_k": [0.678, 0.768, 0.753], "by_temperature_w_per_m_k": {"100 K": 0.407, "150 K": 0.536, "200 K": 0.626, "250 K": 0.689, "300 K": 0.733, "400 K": 0.788, "500 K": 0.818, "600 K": 0.837}}, "dielectric_response": {"method": "Perturbation theory in r²SCAN+rVV10 by our DFT code, on a shifted 2×2×2 mesh, with the ions' part from the harmonic modes at Γ. One soft mode can dominate that part in a cell.", "known_error": "These weren't themselves checked against measurements. In 356 oxide cells both constants were a median 2% above those of a method in VASP, whose static constant erred by about 25% against measured oxides. That one was 1.6 to 1.8 times too high for five of nine films with much La or Zr, and only 0.4 to 0.6 of the four highest measured constants, those of Nb₂O₅, SrTa₂O₆, LaLuO₃ and a bismuth borate.", "electronic_dielectric_constant": 3.94, "static_dielectric_constant": 13.0, "mean_born_charges_e": {"Ga": 2.98, "Ge": 3.59, "In": 3.25, "O": -2.02}}, "run_times": ["r²SCAN+rVV10 relaxation, perturbation theory with a field and Allen–Feldman sums in our DFT code (99 atoms): 612 s on 16 vCPUs (AMD EPYC)."]}